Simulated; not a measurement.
{"formula": "V2C", "space_group": "Pbcn", "property": "sound speeds, the Debye temperature, and rough estimates of the thermal conductivity", "method": {"name": "Christoffel's equation for sound, starting from the crystal as relaxed in r²SCAN+D3", "program": "dft", "run_in": "r²SCAN+D3", "by_quantity": ["Debye temperature, longitudinal speed of sound, transverse speed of sound: r²SCAN+D3, from the elastic constants"], "in_general": "The elastic constants, from strained cells in the ground state's own method, give the speeds and the Debye temperature. Cahill's model gives the conductivity of a glass, and Slack's formula a rough one for the crystal, with no scattering calculated and the anharmonicity guessed from Poisson's ratio. In our test on 51 measured crystals, with r²SCAN's elastic constants, Slack's was typically off by a factor of 2.6, either way. The ground state's own program gives the stresses. Our own scripts fit the elastic constants to them, and apply the published formulas."}, "structure": {"cell": {"a": 4.489, "b": 5.713, "c": 4.979}, "sites": [["V", "8d", 0.2419, 0.1169, 0.0756], ["C", "4c", 0, 0.3749, 0.25]], "relaxed_in": "r²SCAN+D3", "starting_structure": "a measured one from the Crystallography Open Database"}, "values": {"longitudinal_sound_speed_of_a_polycrystal_in_km/s": 8.62, "shear_sound_speed_of_a_polycrystal_in_km/s": 4.67, "Debye_mean_of_the_sound_speeds_in_km/s": 5.21, "highest_sound_speed_in_any_direction_in_km/s": 8.85, "lowest_sound_speed_in_any_direction_in_km/s": 4.18, "acoustic_impedance_of_a_polycrystal_in_MRayl": 51.1, "Debye_temperature_from_the_elastic_constants_in_K": 705, "least_lattice_thermal_conductivity_at_300_K_by_Cahill's_model_in_W/(m_K)": 1.48, "lattice_thermal_conductivity_at_300_K_by_Slack's_formula_in_W/(m_K)": null}, "notes_on_the_results": {"notes": ["Sound, from the elastic constants by the DFT code's r²SCAN+D3: in a polycrystal 8.62 km/s lengthwise and 4.67 in shear, from a bulk modulus of 268 GPa, a shear modulus of 129 GPa and a density of 5.92 g/cm³. Its acoustic impedance is 51.1 MRayl.", "The three waves' speeds in km/s are 8.74, 4.95 and 4.73 along a; 8.27, 4.95 and 4.64 along b; 8.70, 4.73 and 4.64 along c. Over all directions they range from 4.18 to 8.85.", "Debye temperature: 705 K, from a mean speed of 5.21 km/s, which is over the single crystal's directions and weights the slowest waves most.", "Cahill's model gives 1.48 W/(m K) at 300 K for the conductivity that its lattice would have as a glass, which is roughly the least that it could have.", "In r²SCAN+D3 it is a metal, whose electrons carry and scatter heat, so Slack's estimate is left out."]}, "run_times": {"this_calculation": ["r²SCAN+D3 relaxation in a fixed cell for the elastic constants, 6 runs (12 atoms, 2,520 k-points, 5 steps): 2.1 to 4.5 min each on 16 vCPUs, summing to 18 min."]}}